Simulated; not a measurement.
{"formula": "CsNa2SbBr6", "space_group": "R3", "property": "band gap", "method": {"name": "HSE06, without phonons or spin–orbit coupling, but for the values that name the coupling", "program": "dft", "known_error": "In our tests on 31 oxides and halides of Zn, Cd, Ga, In, Ge, Sn or Sb, HSE06's gap was nearly always narrower than the measured one, by 0.55 eV on average."}, "notes": ["HSE06's band edges were sought on its k-mesh, at points where the ground state's bands lie at or near their edges, and where its own levels pointed to a narrower gap. So a place that symmetry doesn't fix is usually taken from those bands, and is only rough.", "The change that spin–orbit coupling makes to the gap is from HSE06 made self-consistent with it.", "Coordinates of k are in the reciprocal axes of the conventional cell."], "structure": {"cell": {"a": 7.545, "c": 20.467}, "sites": [["Cs", "3a", 0, 0, 0], ["Na", "3a", 0, 0, 0.2107], ["Na", "3a", 0, 0, 0.7391], ["Sb", "3a", 0, 0, 0.5473], ["Br", "9b", 0.0025, 0.3305, 0.4735], ["Br", "9b", 0.1254, 0.7797, 0.3005]], "relaxed_in": "r²SCAN+rVV10", "starting_structure": "a calculated one from the Alexandria database"}, "values": {"band_gap_eV": 3.93, "gap_type": "direct", "valence_top_at": "near k = (0.4, −0.29, 0.17)", "conduction_bottom_at": "near k = (0.4, −0.29, 0.17)", "least_direct_gap_eV": 3.93, "band_gap_with_spin_orbit_eV": 3.61, "least_direct_gap_with_spin_orbit_eV": 3.61}, "ground_state": {"method": "r²SCAN+rVV10", "program": "dft", "energy_above_hull_meV_per_atom": 59, "band_gap_eV": 3.42, "band_gap_with_spin_orbit_eV": 3.11, "magnetic_order": "none"}, "notes_on_the_results": {"notes": ["The conduction bands are as low at the zone-boundary point k = (0, 0, 1.5), to within 0.01 eV."]}, "run_times": {"this_property": ["HSE06 single point with band energies, 2 runs (10 atoms, 16 k-points): 11 s (bands at 3 k-points) and 31 s (bands at 4 k-points) on 16 vCPUs.", "HSE06+SOC single point with band energies (10 atoms, 16 k-points, bands at 3 k-points): 4.0 min on 16 vCPUs (Intel Xeon).", "Together these used 76 vCPU-minutes."]}}